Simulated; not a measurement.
{"formula": "YMgGa4", "space_group": "Immm", "property": "optical response and colour of a metal", "method": {"name": "r²SCAN", "program": "dft", "known_error": "In our tests on 21 metals, its reflectance near 633 nm missed the measured one by 4 percentage points in the median, but by 19 to 28 in copper, TiN and AuAl₂, and in an earlier test by 38 in VN."}, "notes": ["The spectrum is that of independent particles, without local fields or spin–orbit coupling. The free electrons' damping isn't calculated, but taken as 0.1 eV. The transitions between bands are smeared by 0.1 eV, and their lifetimes, which would smooth peaks and dips, are left out.", "A reflectance is a flat surface's at normal incidence, and the colour is that of its mirror reflection in daylight. They and ε are means over polarisations. The film is free-standing and has that mean ε, and the sunlight is AM1.5G. The sphere is far smaller than the wavelength, and a value for a range is a mean over photon energy.", "The lowest plasmon is taken as the first energy at which ε₁ rises through zero with an ε₂ under 2, or under 5 if that zero is sharp. The strongest peak of energy loss can lie far higher. Over 8 eV ε₁ often grazes zero, so the plasmon can be many eV wide, and another zero could have counted. Its energy hasn't been tested against measurement."], "caution": "The crystal's structure or ground state is in some doubt; see the notes after the results.", "values": {"unscreened_plasma_energy_of_free_electrons_eV": 4.96, "least_unscreened_plasma_energy_over_polarisations_eV": 3.84, "polarisation_of_plasmon_and_onset": "along a", "lowest_plasmon_eV": 13.92, "interband_onset_eV": null, "reflectance_percent": {"450 nm": 63, "550 nm": 63, "633 nm": 63, "650 nm": 62}, "permittivity_at_633_nm": {"ε1": -3.7, "ε2": 34}, "interband_ε2": {"0.5 eV": 46, "0.75 eV": 36, "1 eV": 36, "1.25 eV": 41, "1.5 eV": 40, "2 eV": 33, "3 eV": 23, "5 eV": 5.9}, "plasmonic_quality_−ε1/ε2_at_633_nm": 0.11, "colour_CIELAB": {"L*": 83, "a*": 0, "b*": 0, "C*": 0}, "sunlight_absorbed_by_an_opaque_piece_percent": 36, "daylight_through_a_10_nm_film_percent": 13, "width_of_hyperbolic_range_eV": 0.0, "absorption_of_a_small_sphere_in_water_um2_per_um3": {"400 to 700 nm": 9.3, "700 to 1350 nm": 3.6}, "mean_interband_ε2_from_800_to_2500_nm": 39}, "structure": {"cell": {"a": 4.296, "b": 6.704, "c": 7.954}, "sites": [["Y", "2a", 0, 0, 0], ["Mg", "2d", 0.5, 0, 0.5], ["Ga", "8l", 0, 0.2074, 0.336]], "relaxed_in": "r²SCAN", "starting_structure": "a calculated one from the Alexandria database"}, "ground_state": {"method": "r²SCAN", "program": "dft", "energy_above_hull_meV_per_atom": 28, "magnetic_order": "none"}, "notes_on_the_results": {"notes": ["The free electrons' plasma energy is 4.96 eV (5.7 along a, 3.8 along b and 5.2 along c). The plasmon is given for light polarised along a, where the crystal conducts best. That polarisation's ε₁ first rises through zero at 1.10 eV, but with an ε₂ of 31 that is too damped to count as a plasmon. The lowest zero that is sharp, or has little loss, is the plasmon at 13.92 eV.", "Up to 8 eV, the mean ε₂ of the transitions between bands has local peaks of 46 at 0.5 eV and 42 at 1.3 eV. For light polarised along a, the ε₂ of the transitions between bands is already over 1 at 0.3 eV, the lowest energy that is looked at, so no onset is given. A clear window, in which it stays under 1 just above the plasmon, is looked for only where the plasmon lies under 5 eV.", "At 633 nm, by axis, ε is 4.3 + 25i along a, −1.2 + 35i along b and −14 + 42i along c. Depending on the polarisation, it reflects 55% along a, 63% along b and 71% along c, a contrast of 16 points.", "The absorption of a small sphere of it in water has no strong, clear peak between 0.5 and 5 eV, but rises to 75 μm² per μm³ by 5 eV. The sphere's plasmon needs ε₁ near −3.5 and a small ε₂.", "From 1.16 eV to 2.20 eV, ε₁ is negative for one polarisation and positive for another, and that is the widest of several such stretches. But to count as hyperbolic it has to be larger in size than ε₂ in both, and no such range is 0.05 eV wide. Within that stretch it comes nearest at 1.92 eV, where ε is 4.4 + 24i along a, −0.92 + 36i along b and −14 + 44i along c.", "The remaining notes are on the crystal's structure and ground state.", "Another structure of this formula, one from OQMD in space group P-6m2, lies 5 meV per atom below the crystal."]}, "run_times": {"this_property": ["r²SCAN single point with independent-particle optics (6 atoms, 600 k-points, 300-point k-mesh for the optics, 76 bands, k·p interpolation between the k-points): 60 s on 4 vCPUs (Intel Xeon)."]}}